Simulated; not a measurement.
{"formula": "Sc3VO6", "space_group": "R-3", "property": "refractive index and optical absorption", "method": {"name": "r²SCAN+U by independent particles, moved to HSE06's gap, without excitons, local fields, phonons or spin–orbit coupling", "program": "dft", "known_error": "We have no test on magnets, and in our tests on 54 other crystals with direct gaps over 1.2 eV, it missed the refractive index measured below the gap by 3% on average."}, "notes": ["The onsets share the error of HSE06's gap. In our tests on seven magnetic oxides of Ti or V, HSE06's gap was 0.9 to 2.2 eV wider than the measured one.", "Coordinates of k are in the reciprocal axes of the conventional cell.", "The remaining notes are on the crystal's structure and ground state.", "In our tests on oxides, the gap in r²SCAN with a U missed measured ones by 0.5 eV on average, and was about as often too wide as too narrow.", "r²SCAN+U can choose the wrong magnetic order, or give one to a crystal that really has none."], "caution": "Some of these results are doubtful; see the notes after them.", "values": {"refractive_index_at_long_wavelengths": 2.01, "electronic_permittivity": 4.06, "refractive_index_at_589_nm": 2.06, "refractive_index_at_589_nm_by_polarisation": {"across c": 2.06, "along c": 2.05}, "birefringence_at_long_wavelengths": 0.013, "birefringence_at_589_nm": 0.012, "abbe_number": 32, "onset_of_direct_absorption_at_1_per_μm_eV": 3.12, "onset_above_band_gap_eV": 0.19, "onset_of_direct_absorption_at_10_per_μm_eV": 5.48, "direct_absorption_at_589_nm_per_μm": 0, "efficiency_of_an_ideal_solar_cell_0.5_μm_thick_by_direct_absorption_percent": 2.5}, "structure": {"cell": {"a": 8.817, "c": 10.244}, "sites": [["Sc", "18f", 0.0427, 0.2678, 0.2046], ["V", "3a", 0, 0, 0], ["V", "3b", 0, 0, 0.5], ["O", "18f", 0.0243, 0.2101, 0.4002], ["O", "18f", 0.027, 0.1873, 0.8768]], "relaxed_in": "r²SCAN+U (U = 1 eV on V)", "starting_structure": "a calculated one from the Alexandria database"}, "ground_state": {"method": "r²SCAN+U", "program": "dft", "energy_above_hull_meV_per_atom": 3, "magnetic_order": "ferromagnetic", "kind_of_order_is_decided_in_this_method": false}, "notes_on_the_results": {"notes": ["Every transition is moved up by 1.54 eV, which makes the least direct gap 2.95 eV, as in HSE06. The band gap in HSE06 is 2.93 eV, and without phonons nothing is absorbed between the two.", "The transition across r²SCAN+U's least direct gap, at the zone-boundary point k = (0.5, 0.5, 0), is forbidden or nearly so: its Kane energy 2|p|²/m is under 0.01 eV. No transition at that point up to 3.0 eV higher has a mean Kane energy of 1 eV.", "The polarisations' onsets lie close together: their spread, from where one reaches 1 per μm to where all do, is 0.01 eV.", "Up to 10 eV, the mean ε₂, smoothed, has peaks of 0.22 at 3.2 eV, 1.0 at 5.7 eV and 6.6 at 8.2 eV.", "Sunlight (AM1.5G) offers 2.3 mA/cm² above the band gap of 2.93 eV, of which a film 500 nm thick on a mirror, with no reflection at its front, absorbs 1.0. With only the radiative loss of a perfect absorber with that gap, a film's efficiency would be 2.5%. That is as uncertain as the absorption near the edge.", "The shift exceeds the gap that it corrects, so the strength of the absorption near the edge is uncertain. Where that absorption is strong, the index is uncertain too, even at long wavelengths. In a magnet one shift for all transitions is crude, and those within an ion's own shell, which colour many such crystals, are missing.", "The remaining notes are on the crystal's structure and ground state.", "The magnetic order is undecided, since the lowest states are too close to rank with confidence.", "The gap depends on the order: in r²SCAN+U and on the same k-points, another state, with opposed spins and no net moment, has a gap that is 0.17 eV wider."]}, "run_times": {"this_property": ["HSE06 single point, 2 runs (20 atoms, 32 k-points, spin-polarised): 43 to 72 s each on 16 vCPUs.", "PBEsol+U single point, 6 runs (20 atoms, 3×3×3 k-mesh, spin-polarised): 5 to 76 s each on 4 vCPUs, summing to 4.8 min.", "PBEsol+U single point, 2 runs (20 atoms, 3×3×3 k-mesh, spin-polarised): 24 to 70 s each on 16 vCPUs (AMD EPYC).", "PBEsol+U search for the lowest filling of the orbitals (20 atoms, 3×3×3 k-mesh, spin-polarised, light settings): 9.8 min on 4 vCPUs (Intel Xeon).", "r²SCAN+U single point with independent-particle optics, 2 runs (20 atoms, 6×6×6 k-mesh, spin-polarised): 18 s (1 k-point for the optics, 66 empty bands) and 3.4 min (94 empty bands) on 16 vCPUs (AMD EPYC).", "Together these used 2.9 vCPU-hours."]}}